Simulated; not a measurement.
{"formula": "PbTe", "space_group": "Fm-3m", "property": "point defect", "of": {"defect": "Co on Pb's site"}, "method": {"name": "r²SCAN+rVV10 supercell at one k-point, searched from several starting structures in PBEsol, corrected for its size, and set against HSE06's band edges, with the energies of the states that are stable or nearly so from a larger supercell of 128 atoms", "program": "VASP 6.6.1, with our DFT code for the band edges and the permittivity, and pydefect 0.10.1 for the correction", "known_error": "Twenty-nine levels of Ti to Cu, nearly all in tetrahedral semiconductors, were 0.2 eV from measured ones on average, but both in gaps of over 3.5 eV were 0.8 too high; formation energies were 0.5 eV off for Schottky and Frenkel pairs, nearly all in halides, and a like calculation of neutral oxygen vacancies was 0.8 eV off; those tests had no larger supercell."}, "notes": ["Charges from +3 to −1 were calculated, in a supercell of 54 atoms whose images lie 13.8 Å apart. There, at one mean-value k-point, away from Γ, VASP relaxed 24 defect structures with PBEsol, and then, with r²SCAN+rVV10, the best at each charge that the defect held. A relaxation stops, often at its first step in the second functional, once it is predicted to gain under 4 meV more in the first or 8 meV in the second, and that gain is counted. One that runs out of steps may have up to 50 meV left. The size correction (after Kumagai and Oba) uses a static permittivity of over 200.", "Where Co has a partly filled d or f shell, its levels are less sure, since r²SCAN misplaces such a shell.", "The remaining notes are on the crystal's structure and ground state.", "The ground state's two gaps alone don't show whether spin–orbit coupling has inverted the bands.", "Without spin–orbit coupling, the gap in r²SCAN+rVV10 of a compound of Pb, Bi or Po can be far wider than the real one, as it is in PbTe and Bi₂Te₃.", "With spin–orbit coupling a gap in r²SCAN+rVV10 is usually too narrow, unless the bands are inverted, so it needn't be nearer the real one than the gap without."], "caution": "Some of these results are doubtful; see the notes after them.", "values": {"host_band_gap_eV": 1.15, "stable_charges": [0, -1], "further_charges_may_be_stable": true, "transition_levels": [{"charges": "0/-1", "above_valence_band_eV": 0.8, "below_conduction_band_eV": 0.35}], "formation_energy_with_fermi_level_at_valence_band_top_eV": {"0": 1.3, "-1": 2.1}, "formation_energy_with_fermi_level_in_mid_gap_eV": 1.3, "growth_for_these_energies": {"favours_the_defect": "most", "chemical_potentials_from_elements_at_0_K_eV": {"Co": 0.0, "Pb": -0.69}, "in_equilibrium_with": ["elemental Co", "solid CoTe₂ from the Materials Project"]}, "unpaired_electrons": {"0": 3, "-1": 2}, "capture_of_a_carrier": {"charge_before": -1, "captures": "hole", "zero_phonon_line_eV": 0.8, "relaxation_energy_eV": 0.15, "mean_phonon_energy_meV": null, "huang_rhys_factor": null, "classical_barrier_to_nonradiative_capture_eV": null, "emission_peak_if_radiative_eV": 0.65, "emission_width_at_300_K_eV": 0.21}}, "structure": {"cell": {"a": 6.492}, "sites": [["Pb", "4a", 0, 0, 0], ["Te", "4b", 0.5, 0.5, 0.5]], "relaxed_in": "r²SCAN+rVV10", "starting_structure": "a measured one from the Crystallography Open Database"}, "ground_state": {"method": "r²SCAN+rVV10", "program": "our DFT code", "energy_above_hull_meV_per_atom": 0, "magnetic_order": "none"}, "notes_on_the_results": {"notes": ["Aligned by the mean electrostatic potential, HSE06's valence-band top lies 0.13 eV below r²SCAN+rVV10's, and its conduction-band bottom 0.01 eV above r²SCAN+rVV10's, whose gap is 1.02 eV with the supercell's settings. These values leave out spin–orbit coupling, which narrows the ground state's gap by 0.93 eV. Unless it is said below, a deep level stays put while those edges move, so its depth changes by that edge's shift.", "With r²SCAN+rVV10, VASP also relaxed the states that are stable or nearly so in a larger supercell, of 128 atoms whose images lie 18.4 Å apart, and corrected them likewise. That changed their energies by +0.20 eV at 0 and +0.18 eV at −1. The results include those changes, while the structures, the relaxation that follows a capture and the energy of any state that wasn't run there are the first cell's. Counting from the valence-band top, the first cell alone gave (0/−1) at 0.82 eV. A still larger cell might move the formation energy by up to as much again, either way.", "Not every state passed its checks in the larger supercell: at a charge of +1, a carrier that was held in the first cell didn't stay localised there. So that cell gives no settled energy at a charge of +1. Any figure for that charge is only rough, and takes its change from the nearest states that passed, as +0.20 eV at +1.", "It isn't known whether the defect can turn positive.", "At a charge of 0, with three unpaired electrons and 89% of the atoms' spin on one Co, it has 4 Te at 2.66 to 2.69 Å, where Pb had 6 Te at 3.25 Å (of which 2 Te are now 3.91 Å away), and lies 0.7 Å off the site, and 2 Te atoms have moved 0.6 to 0.7 Å towards the defect's site. At a charge of −1, with two unpaired electrons and 97% of the atoms' spin on one Co, it has 4 Te at 2.69 to 2.77 Å, where Pb had 6 Te at 3.25 Å (of which 2 Te are now 3.81 Å away), and lies 0.6 Å off the site, and one Te atom has moved 0.7 Å towards the defect's site.", "At a charge of +3 it or the atoms near it can rearrange, but the best such structure that was found seems to miss being stable by 0.76 eV (which isn't settled) where it comes nearest: it has 6 Te at 2.64 to 2.79 Å, where Pb had 6 Te at 3.25 Å.", "At a charge of −1 the defect can capture a hole from the valence-band top, which frees 0.80 eV. The atoms then move, by 5.9 amu^½ Å in mass-weighted distance, and give 0.15 eV to phonons, so the emission peaks at 0.65 eV. Of that relaxation, 0.08 eV is the correction for the cell's size, mostly for the ions' polarisation beyond it. The motion and its forces are only those within the cell. They relax too little within the cell for the phonons' energy to be told from noise, but by a classical estimate the band is 0.21 eV wide at half its height at 300 K. As it came, that energy is 9 meV, for a Huang–Rhys factor of 15.9, which is only for information. The two states' parabolas cross 0.72 eV up, which is the classical barrier to capture without light. Any error in HSE06's gap passes into these energies. This isn't the light of a transition within Co's own d or f shells, which wasn't calculated. With so little relaxation the barrier can't be told from noise either. In our tests in GaN, this method's emission peaks were 0.15 to 0.9 eV too low.", "This method gives each carrier all of its band edge's move from r²SCAN to HSE06, or none of it, though a carrier may really take a part. Carriers that several atoms near the defect share, or that spread widely only in the larger supercell, are given none, which may leave the calculated state too low at a charge of +3 and +1. Carriers in a wide orbital are given all of it, which raises the calculated state by 0.3 eV at a charge of +3, and may be too much. So the energy at a charge of +3 turns on that, and isn't settled.", "These numbers aren't settled, and are only for information. With the Fermi level at the valence-band top, the formation energy came out at 2.06 eV at a charge of +3 and 1.76 eV at +1.", "Places off the site weren't searched at a charge of +1, and so small an ion may lie lower at one. Only the nearest neighbours are listed, so longer bonds may be left out."]}, "run_times": {"this_property": ["Our DFT code, r²SCAN single point, 2 runs (2 atoms): 3 s (8×8×8 k-mesh) and 6 s (5×5×5 k-mesh) on 4 vCPUs (Intel Xeon).", "Our DFT code, r²SCAN single point with band energies, 3 runs (2 atoms): from 3 s (5×5×5 k-mesh, bands at 47 k-points) to 5 s (5×5×5 k-mesh, bands at 13 k-points) on 4 vCPUs, summing to 12 s.", "Our DFT code, HSE06 single point with band energies (2 atoms, 6×6×6 k-mesh, bands at 1 k-point): 8 s on 16 vCPUs (AMD EPYC).", "Our DFT code, r²SCAN DFPT Γ-point phonons, permittivity and Born charges with their ground state (2 atoms, 7×7×7 k-mesh, 11×11×11 k-mesh for the density and further k-points of its own for the field's response): 38 s on 4 vCPUs (AMD EPYC).", "Our DFT code, r²SCAN DFPT Γ-point phonons with their ground state (2 atoms, 11×11×11 k-mesh): 12 s on 4 vCPUs (AMD EPYC).", "pydefect, finite-size charge corrections, 32 runs: 2 to 3 s each on 4 vCPUs, summing to 67 s.", "Its runs, timed or not, include those on the perfect crystal, and any on an element, but not those behind its hull of competing phases."]}}